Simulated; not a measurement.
{"formula": "Hf6Al6N", "space_group": "Fd-3m", "property": "optical response and colour of a metal", "method": {"name": "r²SCAN", "program": "dft", "known_error": "In our tests on 21 metals, its reflectance near 633 nm missed the measured one by 4 percentage points in the median, but by 19 to 28 in copper, TiN and AuAl₂, and in an earlier test by 38 in VN."}, "notes": ["The spectrum is that of independent particles, without local fields or spin–orbit coupling. The free electrons' damping isn't calculated, but taken as 0.1 eV. The transitions between bands are smeared by 0.1 eV, and their lifetimes, which would smooth peaks and dips, are left out.", "A reflectance is a flat surface's at normal incidence, and the colour is that of its mirror reflection in daylight. They and ε are means over polarisations. The film is free-standing and has that mean ε, and the sunlight is AM1.5G. The sphere is far smaller than the wavelength, and a value for a range is a mean over photon energy.", "The lowest plasmon is taken as the first energy at which ε₁ rises through zero with an ε₂ under 2, or under 5 if that zero is sharp. The strongest peak of energy loss can lie far higher. Over 8 eV ε₁ often grazes zero, so the plasmon can be many eV wide, and another zero could have counted. Its energy hasn't been tested against measurement."], "structure": {"origin_choice": 2, "cell": {"a": 12.122}, "sites": [["Hf", "48f", 0.4357, 0.125, 0.125], ["Al", "16c", 0, 0, 0], ["Al", "32e", 0.2116, 0.2116, 0.2116], ["N", "8b", 0.375, 0.375, 0.375]], "relaxed_in": "r²SCAN", "starting_structure": "a guess, made by putting other elements into another crystal's structure, and relaxing or resizing it with learned potentials"}, "values": {"unscreened_plasma_energy_of_free_electrons_eV": 2.42, "lowest_plasmon_eV": 16.35, "interband_onset_eV": null, "reflectance_percent": {"450 nm": 52, "550 nm": 51, "633 nm": 49, "650 nm": 50}, "permittivity_at_633_nm": {"ε1": 5.6, "ε2": 19}, "interband_ε2": {"0.5 eV": 70, "0.75 eV": 40, "1 eV": 39, "1.25 eV": 28, "1.5 eV": 23, "2 eV": 19, "3 eV": 17, "5 eV": 9.5}, "colour_CIELAB": {"L*": 77, "a*": -2, "b*": -1, "C*": 2}, "sunlight_absorbed_by_an_opaque_piece_percent": 45, "daylight_through_a_10_nm_film_percent": 21, "absorption_of_a_small_sphere_in_water_um2_per_um3": {"400 to 700 nm": 12, "700 to 1350 nm": 5.1}, "mean_interband_ε2_from_800_to_2500_nm": 37}, "ground_state": {"method": "r²SCAN", "program": "dft", "energy_above_hull_meV_per_atom": 10, "magnetic_order": "none"}, "notes_on_the_results": {"notes": ["The mean ε₁ first rises through zero at 0.72 eV, but with an ε₂ of 43 that is too damped to count as a plasmon. The lowest zero that is sharp, or has little loss, is the plasmon at 16.35 eV.", "The mean ε₂ of the transitions between bands is already over 1 at 0.3 eV, the lowest energy that is looked at, so no onset is given. A clear window, in which it stays under 1 just above the plasmon, is looked for only where the plasmon lies under 5 eV.", "The absorption of a small sphere of it in water has no strong, clear peak between 0.5 and 5 eV, but rises to 55 μm² per μm³ by 5 eV. The sphere's plasmon needs ε₁ near −3.5 and a small ε₂."]}, "run_times": {"this_property": ["r²SCAN single point with independent-particle optics (26 atoms, 5×5×5 k-mesh, 371 bands, k·p interpolation between the k-points): 3.0 min on 4 vCPUs (AMD EPYC)."]}}